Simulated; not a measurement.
{"formula": "Cs2Pu2O7", "space_group": "C2/m", "property": "refractive index and optical absorption", "method": {"name": "r²SCAN by independent particles, moved to HSE06's gap, without excitons, local fields, phonons or spin–orbit coupling", "program": "dft", "known_error": "We have no test on magnets, and in our tests on 54 other crystals with direct gaps over 1.2 eV, it missed the refractive index measured below the gap by 3% on average."}, "notes": ["Spin–orbit coupling, which is left out, splits a partly filled f shell, and may change the gap and this spectrum markedly.", "The onsets share the error of HSE06's gap. We have no test on such magnets, and in our tests on four magnetic dioxides of actinides HSE06 missed the measured gap by 0.3 eV on average.", "The remaining notes are on the crystal's structure and ground state.", "A partly filled 5f shell has several states in r²SCAN, and a calculation can end in one that is up to 0.1 eV per atom above the lowest, with another gap and another ranking of the magnetic orders.", "r²SCAN puts the filled 5f levels of plutonium too high and the empty ones too low, so the real gap may be much wider than r²SCAN's, as it was by 1.5 to 2 eV in our tests of three dioxides.", "r²SCAN can choose the wrong magnetic order, or give one to a crystal that really has none."], "caution": "Some of these results are doubtful; see the notes after them.", "values": {"refractive_index_at_long_wavelengths": 2.05, "electronic_permittivity": 4.2, "refractive_index_at_589_nm": 2.28, "refractive_index_at_589_nm_by_polarisation": {"perpendicular to the ab plane": 2.08, "along b": 2.29, "along a": 2.46}, "birefringence_at_long_wavelengths": 0.112, "birefringence_at_589_nm": 0.377, "abbe_number": null, "onset_of_direct_absorption_at_1_per_μm_eV": 2.34, "onset_above_band_gap_eV": 0.01, "onset_of_direct_absorption_at_10_per_μm_eV": 2.39, "direct_absorption_at_589_nm_per_μm": 0, "efficiency_of_an_ideal_solar_cell_0.5_μm_thick_by_direct_absorption_percent": 15.7}, "structure": {"cell": {"a": 14.283, "b": 4.393, "c": 7.375, "beta": 114.12}, "sites": [["Cs", "4i", 0.4053, 0, 0.6124], ["Pu", "4i", 0.1507, 0, 0.9921], ["O", "2a", 0, 0, 0], ["O", "4i", 0.0927, 0, 0.7229], ["O", "4i", 0.2058, 0, 0.261], ["O", "4i", 0.3122, 0, 0.003]], "relaxed_in": "r²SCAN", "starting_structure": "a guess, made by putting other elements into another crystal's structure, and relaxing or resizing it with learned potentials"}, "ground_state": {"method": "r²SCAN", "program": "dft", "energy_above_hull_meV_per_atom": 0, "magnetic_order": "ferromagnetic", "kind_of_order_is_decided_in_this_method": false}, "notes_on_the_results": {"notes": ["Every transition is moved up by 1.53 eV, which makes the least direct gap 2.33 eV, as in HSE06. That is also its band gap.", "The transition across r²SCAN's least direct gap, at Γ, is weak: its Kane energy 2|p|²/m is 0.11 eV, as a mean over polarisations. No transition at that point up to 3.0 eV higher has a mean Kane energy of 1 eV. But absorption is strong just above that gap, so the transition across the least direct gap doesn't describe the edge.", "Some polarisation reaches 1 per μm at 2.33 eV, and at 3.27 eV all of them do, a spread of 0.94 eV. The first polarisation lies along b and the last nearly perpendicular to the ab plane, 85° apart.", "Up to 9 eV, the mean ε₂, smoothed by 0.1 eV, has 5 peaks, of which the lowest in energy and the most prominent are 2.2 at 2.5 eV, 2.2 at 2.9 eV, 1.9 at 4.0 eV and 3.0 at 7.4 eV.", "The mean index doesn't rise from 656 nm to 486, where it is 2.20 and 2.00, so it has no Abbe number.", "Sunlight (AM1.5G) offers 8.6 mA/cm² above the band gap of 2.33 eV, of which a film 500 nm thick on a mirror, with no reflection at its front, absorbs 8.4. With only the radiative loss of a perfect absorber with that gap, a film's efficiency would be 15.7%. That is as uncertain as the absorption near the edge.", "The shift exceeds the gap that it corrects, so the strength of the absorption near the edge is uncertain. Where that absorption is strong, the index is uncertain too, even at long wavelengths. In a magnet one shift for all transitions is crude, and those within an ion's own shell, which colour many such crystals, are missing. Its magnetic order, with its orbitals, has less symmetry than the given structure, and so adds to any difference between polarisations. Domains, or warmth, would average that part out. With Pu, spin–orbit coupling could lower the edge by anything from almost nothing to about 1.2 eV, and no value from this spectrum is corrected for that. If p, d or f levels of Pu form a band edge, spin–orbit coupling mixes them, which can brighten a weak or forbidden transition, though not one that parity forbids, and can shrink the spread between polarisations. r²SCAN misplaces the f levels of Pu, so the transitions from or to them are unreliable.", "The remaining notes are on the crystal's structure and ground state.", "The ground state's moments on plutonium are the spins alone, without the orbital moments that spin–orbit coupling brings. The real moments on plutonium, and their order, may be quite different, or they may vanish.", "The magnetic order is undecided, since an order that lay near or below parallel spins in rougher runs has no final run on this structure.", "The gap depends on the magnetic order: on the k-points of the final runs in r²SCAN, an order with opposed spins at +12.8 meV per Pu has a gap about 0.3 eV wider than the given order's.", "A distortion to a lower symmetry strains the crystal by up to 0.4% and shifts atoms by up to 0.03 Å, which is averaged out in the structure that is given."]}, "run_times": {"this_property": ["HSE06 single point with band energies, 2 runs (11 atoms, 45 k-points, bands at 10 k-points, spin-polarised): 5.5 to 8.5 min each on 16 vCPUs (AMD EPYC).", "PBEsol+U single point, 2 runs (11 atoms, 12 k-points, spin-polarised): 20 s to 1.9 min each on 4 vCPUs (Intel Xeon).", "PBEsol+U search for the lowest filling of the orbitals (11 atoms, 12 k-points, spin-polarised, light settings): 2.8 min on 4 vCPUs (Intel Xeon).", "r²SCAN single point with independent-particle optics, 2 runs (11 atoms, 200 k-points, spin-polarised): 52 s (1 k-point for the optics, 40 empty bands) and 8.1 min (66 empty bands, k·p interpolation between the k-points) on 16 vCPUs.", "Together these used 6.5 vCPU-hours."]}}